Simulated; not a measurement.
{"formula": "Cu3NbS4", "space_group": "P-43m", "property": "each d shell's own U and V, and the gap and moments with them", "method": {"name": "linear response for U and V, starting from the crystal as relaxed in r²SCAN", "program": "dft", "settings": {"element": "Nb"}, "run_in": "PBEsol+U+V", "as_run": ["The DFT code calculated U and V by linear response in PBEsol, without spin and with no atom moved, and repeated that until they were self-consistent."], "by_quantity": ["band gap: PBEsol with its own U and V"], "in_general": "U, the repulsion within a d shell, and V, that with the ligands' p shells, come from their occupations' response to shifted levels, self-consistently in PBEsol, on the ground state's structure and magnetic order. A U belongs to its functional and orbitals, here the 2+ ions'. Gaps missed measured ones by 0.7 eV on average. A 3d oxide's valence top can be falsely O p, as in LiCoO₂. The DFT code calculates the states, their responses and each U and V. Our own scripts take means, gaps and orbitals' shares from its outputs, and the middle of any V that it gives only as a range.", "caveats": ["U and V are calculated, but the orbitals on which they act were chosen here partly for giving gaps nearer to some measured ones, perhaps including this crystal's."]}, "notes": ["The DFT code calculated U and V by linear response in PBEsol, without spin and with no atom moved, and repeated that until they were self-consistent.", "The d shell is full on Cu, which gets no U, since a full shell barely responds."], "values": {"mean_U_by_linear_response_in_eV": 3.04, "mean_V_to_the_ligands_by_linear_response_in_eV": 0.21, "band_gap_by_PBEsol+U+V_in_eV": 1.77, "largest_moment_of_an_atom_by_PBEsol+U+V_in_μB": 0, "d_share_of_the_valence-band_top_by_PBEsol+U+V_in_%": 54}, "structure": {"cell": {"a": 5.485}, "sites": [["Cu", "3c", 0, 0.5, 0.5], ["Nb", "1b", 0.5, 0.5, 0.5], ["S", "4e", 0.2568, 0.2568, 0.2568]], "relaxed_in": "r²SCAN", "starting_structure": "a measured one from the Crystallography Open Database"}, "notes_on_the_results": {"notes": ["U: Nb 3.04 eV. V: Nb–S 0.21 eV at 2.31 Å.", "Raising the d levels of one Nb atom drives electrons out of its shell at 0.762 per eV with the potential held, and at 0.227 once the other electrons have responded. U is roughly the difference of those two rates' reciprocals.", "Occupations of the natural d orbitals, out of 1: Nb, 3.79 electrons, 0.40 × 3, 0.35 × 2 of each spin.", "Band gap: U and V give 1.77 eV, the same U alone gives 1.73 eV, and plain PBEsol gives 1.64 eV.", "Within 0.3 eV of the k-mesh's band edges, the valence band is 50% Cu d, 42% S p and 4% Nb d, and the conduction band 40% Nb d, 20% S p, 10% Cu d and 29% other orbitals. Here d is counted on the 2+ ions' orbitals, and the other orbitals are all the rest, such as s bands and the other cations' empty shells."]}, "run_times": {"this_calculation": ["PBEsol+U+V self-consistent Hubbard parameters by DFPT with ground states and bands (8 atoms, 3×3×3 k-mesh, 4-point q-mesh): 83 s on 4 vCPUs (AMD EPYC)."]}}